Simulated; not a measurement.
{"formula": "Nb3SiC", "space_group": "Cmcm", "property": "phonon spectrum", "method": {"name": "harmonic phonons by finite displacements in r²SCAN", "program": "The DFT code for the forces and phonopy 4.13 for the interpolation, with our own scripts for the force constants and sums", "known_error": "In our tests on crystals that r²SCAN makes metals without moments, the entropy at 298 K was typically 2% from the measured one and at worst 13% too low (13 crystals), the highest optical frequency at Γ, without any longitudinal shift, typically 4% and at worst 14% (14), and the zone's boundary wasn't tested."}, "notes": ["The force constants are from frozen waves at 14 distinct wavevectors, on a superlattice that is at least 13 Å across.", "The electrons are smeared by 0.15 eV, which weakens any anomaly that comes from the Fermi surface.", "The sums over the modes are given whether or not the crystal survives to each temperature, and leave out anharmonicity, thermal expansion and the electrons' part.", "The k-points can move a metal's low modes far: in our tests a denser mesh raised one by half in one metal, and made a large imaginary one real in another.", "An instability that the Fermi surface causes between the calculated wavevectors could be missed, as could a weak one to a uniform strain.", "The Debye temperature is that of a Debye spectrum with the same mean frequency, and can lie far from the usual one, which rests on the sound waves.", "The dispersion's lines are in the reciprocal axes of the conventional cell, and run from Γ up to the wave that doubles the primitive cell. A point with * is interpolated, which is least sure for the lowest branches, and can make a real mode imaginary.", "Wavevectors q are in the reciprocal axes of the conventional cell. After ≡ comes the shortest equivalent one."], "structure": {"cell": {"a": 3.336, "b": 10.416, "c": 8.289}, "sites": [["Nb", "4c", 0, 0.0565, 0.25], ["Nb", "8f", 0, 0.364, 0.0545], ["Si", "4c", 0, 0.7454, 0.25], ["C", "4a", 0, 0, 0]], "relaxed_in": "r²SCAN", "starting_structure": "a calculated one, made by putting other elements into a structure from the Materials Project or the Crystallography Open Database and relaxing it with the learned potential PET-OMat"}, "values": {"has_imaginary_modes": false, "highest_frequency_cm-1": 688, "optical_frequencies_at_gamma_cm-1": [135, 144, 163, 165, 177, 178, 187, 191, 194, 196, 202, 208, 217, 254, 274, 350, 356, 357, 367, 379, 379, 533, 541, 576, 596, 645, 684], "frequencies_at_zone_boundary_cm-1": {"q = (0, 0, 1/2)": [80, 80, 86, 86, 137, 137, 177, 177, 182, 182, 194, 194, 201, 201, 211, 211, 261, 261, 351, 351, 363, 363, 378, 378, 539, 539, 584, 584, 665, 665], "q = (1, 0, 1/2) ≡ (0, 1, 1/2)": [87, 87, 134, 134, 149, 149, 158, 158, 180, 180, 193, 193, 203, 203, 206, 206, 245, 245, 356, 356, 367, 367, 379, 379, 522, 522, 565, 565, 652, 652], "q = (1, 0, 0) ≡ (0, 1, 0)": [104, 115, 117, 119, 134, 137, 165, 174, 182, 183, 188, 190, 190, 201, 208, 220, 234, 268, 357, 362, 367, 367, 377, 380, 516, 533, 562, 571, 631, 675], "q = (1/2, 1/2, 0)": [120, 155, 160, 166, 174, 177, 184, 186, 198, 201, 204, 208, 210, 225, 236, 246, 248, 271, 342, 354, 354, 357, 409, 409, 541, 543, 554, 560, 631, 687], "q = (1/2, 1/2, 1/2)": [139, 139, 161, 161, 175, 175, 183, 183, 199, 199, 210, 210, 220, 220, 240, 240, 259, 259, 349, 349, 356, 356, 410, 410, 541, 541, 556, 556, 658, 658]}, "dispersion_cm-1": {"(ζ, 0, 0)": {"ζ = 0": [0, 0, 0, 135, 144, 163, 165, 177, 178, 187, 191, 194, 196, 202, 208, 217, 254, 274, 350, 356, 357, 367, 379, 379, 533, 541, 576, 596, 645, 684], "ζ = 1/2": [123, 155, 169, 169, 173, 175, 175, 185, 197, 199, 202, 205, 211, 231, 235, 245, 248, 270, 347, 353, 354, 357, 408, 410, 543, 549, 552, 555, 632, 687], "ζ = 1": [104, 115, 117, 119, 134, 137, 165, 174, 182, 183, 188, 190, 190, 201, 208, 220, 234, 268, 357, 362, 367, 367, 377, 380, 516, 533, 562, 571, 631, 675]}, "(0, ζ, 0)": {"ζ = 0": [0, 0, 0, 135, 144, 163, 165, 177, 178, 187, 191, 194, 196, 202, 208, 217, 254, 274, 350, 356, 357, 367, 379, 379, 533, 541, 576, 596, 645, 684], "ζ = 1/2": [64, 74, 94, 131, 142, 154, 159, 163, 172, 183, 189, 192, 198, 211, 213, 216, 250, 272, 354, 357, 363, 365, 377, 380, 526, 537, 567, 586, 638, 681], "ζ = 1": [104, 115, 117, 119, 134, 137, 165, 174, 182, 183, 188, 190, 190, 201, 208, 220, 234, 268, 357, 362, 367, 367, 377, 380, 516, 533, 562, 571, 631, 675]}, "(0, 0, ζ)": {"ζ = 0": [0, 0, 0, 135, 144, 163, 165, 177, 178, 187, 191, 194, 196, 202, 208, 217, 254, 274, 350, 356, 357, 367, 379, 379, 533, 541, 576, 596, 645, 684], "ζ = 1/4*": [41, 44, 75, 117, 123, 168, 170, 173, 183, 184, 193, 193, 201, 201, 205, 216, 255, 269, 350, 353, 360, 366, 379, 379, 536, 541, 579, 592, 650, 679], "ζ = 1/2": [80, 80, 86, 86, 137, 137, 177, 177, 182, 182, 194, 194, 201, 201, 211, 211, 261, 261, 351, 351, 363, 363, 378, 378, 539, 539, 584, 584, 665, 665]}}, "density_of_states": {"bin_width_cm-1": 40, "percent_of_modes": [0, 1, 4, 10, 22, 16, 7, 0, 11, 6, 3, 0, 0, 9, 4, 1, 4, 1]}, "mean_frequency_cm-1": 302, "mean_frequency_by_element_cm-1": {"Nb": 199, "Si": 345, "C": 571}, "debye_temperature_of_the_mean_frequency_K": 580, "widest_gap_cm-1": 105, "branch_groups": [{"branches": 18, "range_cm-1": [0, 279], "kinetic_energy_percent": {"Nb": 95}}, {"branches": 4, "range_cm-1": [342, 369], "kinetic_energy_percent": {"Si": 86, "Nb": 14}}, {"branches": 2, "range_cm-1": [377, 411], "kinetic_energy_percent": {"Si": 89, "Nb": 10}}, {"branches": 4, "range_cm-1": [516, 596], "kinetic_energy_percent": {"C": 96}}, {"branches": 2, "range_cm-1": [631, 688], "kinetic_energy_percent": {"C": 94}}], "zero_point_energy_meV_per_atom": 56.2, "vibrational_free_energy_meV_per_atom": {"50 K": 56, "100 K": 55, "200 K": 45, "298 K": 26, "600 K": -68, "1000 K": -250}, "vibrational_entropy_J_per_K_mol_atoms": {"50 K": 0.9, "100 K": 4.9, "200 K": 14.1, "298 K": 21.7, "600 K": 37.3, "1000 K": 49.6}, "isochoric_heat_capacity_J_per_K_mol_atoms": {"50 K": 2.7, "100 K": 9.4, "200 K": 17.1, "298 K": 20.5, "600 K": 23.6, "1000 K": 24.4}, "isochoric_specific_heat_at_298_K_J_per_g_K": 0.321, "mean_on_site_force_constant_N_per_m": {"Nb": 244, "Si": 205, "C": 237}, "rms_displacement_along_one_axis_at_298_K_Å": {"Nb": 0.055, "Si": 0.062, "C": 0.063}, "rms_displacement_along_one_axis_at_0_K_Å": {"Nb": 0.032, "Si": 0.044, "C": 0.052}, "rms_displacement_by_axis_at_298_K_Å": {"Nb": {"a": 0.053, "b": 0.058, "c": 0.054}, "Si": {"a": 0.059, "b": 0.066, "c": 0.06}, "C": {"a": 0.064, "b": 0.063, "c": 0.062}}}, "ground_state": {"method": "r²SCAN", "program": "dft", "energy_above_hull_meV_per_atom": 0, "magnetic_order": "none"}, "notes_on_the_results": {"notes": ["The zone's boundary is listed only where a wave doubles the cell. The softest mode there has 90% of its kinetic energy on Nb, and moves the atoms mostly along b."]}, "run_times": {"this_property": ["r²SCAN single point, 101 runs: from 16 s (10 atoms, 768 k-points) to 3.6 min (40 atoms, 192 k-points) on 16 vCPUs, summing to 2.2 h.", "phonopy, phonon spectrum and thermal properties from given force constants (10 atoms): 1 s on 4 vCPUs (Intel Xeon).", "phonopy, phonon density of states from given force constants (10 atoms): 1 s on 4 vCPUs (Intel Xeon).", "phonopy, phonon dispersion from given force constants (10 atoms): 1 s on 4 vCPUs (Intel Xeon).", "Together these used 35 vCPU-hours."]}}